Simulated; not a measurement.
{"formula": "C10H14Cl2N2O2Pd", "space_group": "P-1", "property": "electric field gradients and quadrupole couplings", "method": {"name": "r²SCAN+rVV10", "program": "dft", "known_error": "In our tests on 74 crystals, 83 quadrupole couplings of various elements lay typically 10% from the measured ones, and within 25% four times in five, though small ones can be far off."}, "notes": ["The gradients are for atoms at rest. Vzz is the tensor's principal value of largest size. A coupling is the size of eQVzz/h, for the isotope's tabulated quadrupole moment Q (Stone, IAEA, INDC(NDS)-0833, 2021). A site's number counts its element's sites in the structure's order.", "Our tests had no ²H, and no ¹⁴N in a molecule. Where water or a CH₃, NH₃ or NH₄ group turns, a measured coupling is an average, and can be far smaller.", "The remaining notes are on the crystal's structure and ground state.", "In a crystal of molecules, the gap in r²SCAN+rVV10 was typically 35 to 45% narrower than by G₀W₀ in our tests."], "caution": "Some of these results are doubtful; see the notes after them.", "values": {"sites": {"N": {"Vzz_1e21_V_per_m2": 11.2, "asymmetry": 0.13, "isotope": "14N", "quadrupole_coupling_size_MHz": 5.52, "highest_NQR_line_MHz": 4.32}, "H1": {"Vzz_1e21_V_per_m2": 2.7, "asymmetry": 0.04, "isotope": "2H", "quadrupole_coupling_size_MHz": 0.187, "highest_NQR_line_MHz": 0.142}, "H2": {"Vzz_1e21_V_per_m2": 2.76, "asymmetry": 0.02, "isotope": "2H", "quadrupole_coupling_size_MHz": 0.191, "highest_NQR_line_MHz": 0.144}, "H3": {"Vzz_1e21_V_per_m2": 2.98, "asymmetry": 0.07, "isotope": "2H", "quadrupole_coupling_size_MHz": 0.206, "highest_NQR_line_MHz": 0.158}, "H4": {"Vzz_1e21_V_per_m2": 2.73, "asymmetry": 0.03, "isotope": "2H", "quadrupole_coupling_size_MHz": 0.189, "highest_NQR_line_MHz": 0.143}, "H5": {"Vzz_1e21_V_per_m2": 2.78, "asymmetry": 0.04, "isotope": "2H", "quadrupole_coupling_size_MHz": 0.192, "highest_NQR_line_MHz": 0.146}, "H6": {"Vzz_1e21_V_per_m2": 2.76, "asymmetry": 0.03, "isotope": "2H", "quadrupole_coupling_size_MHz": 0.191, "highest_NQR_line_MHz": 0.145}, "H7": {"Vzz_1e21_V_per_m2": 2.74, "asymmetry": 0.03, "isotope": "2H", "quadrupole_coupling_size_MHz": 0.189, "highest_NQR_line_MHz": 0.143}, "Pd": {"Vzz_1e21_V_per_m2": null}, "C1": {"Vzz_1e21_V_per_m2": -4.02, "asymmetry": 0.17}, "C2": {"Vzz_1e21_V_per_m2": 1.09, "asymmetry": 0.88}, "C3": {"Vzz_1e21_V_per_m2": 1.36, "asymmetry": 0.29}, "C4": {"Vzz_1e21_V_per_m2": 2.73, "asymmetry": 0.9}, "C5": {"Vzz_1e21_V_per_m2": 1.37, "asymmetry": 0.45}, "O": {"Vzz_1e21_V_per_m2": 18.2, "asymmetry": 0.37, "isotope": "17O", "quadrupole_coupling_size_MHz": 11.3, "highest_NQR_line_MHz": 3.3}, "Cl": {"Vzz_1e21_V_per_m2": 20.0, "asymmetry": 0.12, "Vzz_axis": "towards a neighbouring Pd", "isotope": "35Cl", "quadrupole_coupling_size_MHz": 39.5, "highest_NQR_line_MHz": 19.8}}}, "structure": {"cell": {"a": 5.92, "b": 6.978, "c": 8.735, "alpha": 103.08, "beta": 109.35, "gamma": 103.72}, "sites": [["N", "2i", 0.0709, 0.1387, 0.8369], ["H", "2i", 0.1617, 0.7373, 0.6427], ["H", "2i", 0.3018, 0.6309, 0.5087], ["H", "2i", 0.3367, 0.3509, 0.615], ["H", "2i", 0.3212, 0.6227, 0.0633], ["H", "2i", 0.411, 0.9028, 0.6109], ["H", "2i", 0.4573, 0.7157, 0.9284], ["H", "2i", 0.4196, 0.8917, 0.0909], ["Pd", "1a", 0, 0, 0], ["C", "2i", 0.0489, 0.7798, 0.4008], ["C", "2i", 0.2096, 0.2779, 0.6655], ["C", "2i", 0.2418, 0.7628, 0.5501], ["C", "2i", 0.2782, 0.2245, 0.8171], ["C", "2i", 0.4657, 0.7488, 0.0587], ["O", "2i", 0.1372, 0.8659, 0.2992], ["Cl", "2i", 0.1788, 0.3208, 0.2163]], "relaxed_in": "r²SCAN+rVV10", "starting_structure": "a measured one from the Crystallography Open Database"}, "ground_state": {"method": "r²SCAN+rVV10", "program": "dft", "energy_above_hull_meV_per_atom": 288, "magnetic_order": "none"}, "notes_on_the_results": {"notes": ["In 10²¹ V/m², Vzz comes out as −9.82 (asymmetry 0.13) at Pd. That isn't given as a value, since it's what is left of large parts that cancel, on which our codes have disagreed.", "By Löwdin's projections, Cl's p orbital along the axis of Vzz holds 1.63 electrons, and the two across it 1.96 each on average. These counts move charge from anions to cations, so they compare only between sites with like neighbours, and to about 0.03 electron. In our tests such counts followed large changes of a gradient, but not always those of about 10%.", "Where the asymmetry is near 1, Vzz's sign and axis say little.", "The remaining notes are on the crystal's structure and ground state.", "Its volume ends 8% smaller and its cell's b ends 7% shorter than in the measured structure from which it began. The calculation leaves out thermal and zero-point expansion."]}, "run_times": {"this_property": ["r²SCAN+rVV10 single point with electric field gradients (31 atoms, 144 k-points): 18 s on 16 vCPUs (AMD EPYC).", "r²SCAN+rVV10 single point (31 atoms, 144 k-points): 24 s on 16 vCPUs (AMD EPYC).", "Together these used 11 vCPU-minutes."]}}